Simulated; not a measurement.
{"formula": "MgVPd6", "space_group": "P4/mmm", "property": "altermagnetism and spin splitting", "method": {"name": "r²SCAN", "program": "dft", "known_error": "Its classing of a given order agreed with a second analysis for all 137 antiferromagnets in our tests, so it is as sure as the calculated order and structure."}, "notes": ["In the calculated order, spins are opposed in all of the V–V pairs at 3.90 Å and in none at 5.51 Å. The real crystal's pattern can be another.", "The remaining notes are on the crystal's structure and ground state.", "r²SCAN can give a metal moments that are too large, or that the real one lacks, and can choose the wrong order."], "values": {"is_altermagnet": false, "largest_spin_moment_within_a_sphere_μB": 1.43}, "structure": {"cell": {"a": 3.896, "c": 7.802}, "sites": [["Mg", "1a", 0, 0, 0], ["V", "1b", 0, 0, 0.5], ["Pd", "1c", 0.5, 0.5, 0], ["Pd", "1d", 0.5, 0.5, 0.5], ["Pd", "4i", 0, 0.5, 0.259]], "relaxed_in": "r²SCAN", "starting_structure": "a calculated one from the Alexandria database"}, "ground_state": {"method": "r²SCAN", "program": "dft", "energy_above_hull_meV_per_atom": 0, "magnetic_order": "antiferromagnetic"}, "notes_on_the_results": {"notes": ["It isn't an altermagnet, since a translation takes one spin's atoms to the other's, which makes the two spins' bands the same at every k-point. None of the orders that were searched is one."]}}